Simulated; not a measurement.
{"material": "amorphous W₆₉Y₃₁", "nominal_atomic_percent": {"W": 69.0, "Y": 31.0}, "how_its_cells_were_made": "The learned potential PET-MAD-S 1.6 cooled 6 melts of about 100 atoms (starting temperature 2400 to 3000 K) at 19 to 23 K/ps, with its pressure corrected to DFT's, to 45% of their starting temperature, and then to 300 K in a few ps. VASP, in r²SCAN at one k-point, without spin, then relaxed each glass's atoms and volume at 0 K. So fast a quench leaves more disorder than a real glass has, and the composition may really crystallise or unmix.", "cell": "Number 3 of 6. One cell's values scatter about the glass's.", "atoms_in_the_cell": {"W": 67, "Y": 30}, "structure": {"method": "A learned potential's quench, relaxed in r²SCAN by VASP.", "cubic_cell_side_angstrom": 12.689, "positions_angstrom": {"W": [[2.01, 12.02, 2.35], [2.71, 3.47, 9.83], [7.34, 9.23, 5.81], [8.64, 0.86, 8.57], [4.43, 7.03, 8.0], [11.97, 3.25, 0.86], [12.27, 3.28, 10.6], [9.87, 4.56, 1.87], [3.26, 1.49, 1.35], [7.45, 5.44, 2.82], [12.55, 12.68, 3.81], [7.5, 3.42, 0.46], [11.95, 0.48, 1.46], [0.47, 4.0, 8.39], [7.51, 0.37, 1.56], [6.24, 0.97, 6.94], [1.41, 5.02, 11.42], [1.55, 9.51, 0.39], [5.0, 11.1, 10.55], [5.33, 9.48, 3.85], [4.16, 2.2, 8.05], [9.88, 3.37, 9.26], [3.95, 8.92, 12.05], [6.75, 11.16, 8.25], [5.02, 12.16, 2.62], [3.48, 0.94, 10.97], [6.8, 0.89, 4.29], [2.14, 10.73, 10.63], [11.08, 3.59, 6.43], [3.39, 8.86, 9.44], [6.86, 6.28, 7.52], [9.66, 1.75, 1.02], [5.45, 3.1, 10.69], [1.34, 2.15, 12.22], [2.89, 6.66, 0.62], [1.07, 2.18, 2.7], [5.65, 0.83, 12.45], [5.15, 9.39, 7.08], [1.51, 7.75, 10.99], [8.31, 6.81, 5.34], [9.91, 3.93, 11.99], [7.15, 3.03, 8.33], [3.47, 9.63, 2.02], [5.14, 7.51, 1.75], [11.04, 2.37, 3.65], [8.25, 2.74, 3.14], [7.46, 8.26, 3.13], [9.51, 0.26, 3.62], [5.74, 2.28, 2.16], [3.86, 3.64, 12.64], [5.57, 11.52, 5.53], [4.92, 4.55, 8.43], [1.71, 4.33, 1.31], [8.26, 12.02, 6.1], [10.75, 0.47, 5.99], [3.71, 11.57, 0.17], [11.33, 1.7, 8.2], [7.59, 11.03, 3.53], [1.94, 6.18, 8.94], [1.16, 12.23, 12.49], [8.86, 2.18, 5.96], [3.22, 10.9, 4.44], [8.04, 2.03, 10.95], [5.97, 0.69, 9.58], [9.05, 4.96, 7.29], [9.57, 4.66, 4.53], [5.83, 5.31, 0.67]], "Y": [[3.91, 4.45, 3.02], [11.72, 6.69, 6.37], [6.52, 8.56, 10.04], [10.21, 11.16, 8.41], [9.14, 8.15, 8.15], [0.24, 9.03, 8.68], [12.63, 4.86, 3.72], [6.42, 10.15, 0.74], [4.36, 6.13, 10.89], [3.69, 1.3, 4.72], [10.23, 10.03, 5.05], [12.25, 6.62, 0.56], [8.07, 11.63, 11.11], [0.59, 11.28, 6.26], [6.41, 3.83, 5.45], [0.17, 9.84, 2.94], [9.84, 10.79, 1.47], [3.57, 11.92, 7.9], [10.22, 7.36, 3.05], [8.42, 7.01, 0.29], [2.4, 8.35, 6.23], [2.58, 4.74, 6.38], [10.97, 0.69, 11.2], [7.73, 5.21, 10.33], [0.82, 1.97, 5.96], [1.03, 0.66, 9.32], [11.7, 9.74, 11.56], [2.1, 7.31, 3.22], [11.4, 6.14, 9.86], [5.24, 6.79, 4.97]]}}, "density": {"method": "The volume that VASP's r²SCAN gave after the learned potential's quench.", "known_error": "Against 31 measured amorphous metals it was 3% high on average, and its root-mean-square error in a change was 9%.", "g_per_cm3": 12.2}, "resistivity": {"method": "Calculated by the Kubo–Greenwood formula, in r²SCAN without spin, by our plane-wave PAW DFT code, at 500 eV on a shifted 3×3×3 mesh. The formula's delta function is broadened to a half-width of 0.1 eV at 1/e of its height. The conductivity is averaged over the axes. The structure is VASP's relaxed one, with no thermal motion, so the temperature enters only by the Fermi function. Spin–orbit coupling, localisation beyond the cell, and a real sample's impurities, voids and surfaces are left out.", "known_error": "It narrowly missed our bar on 93 measured amorphous metals with under 40% of Mn, Fe and Co. It was about 10% low on average, and the root-mean-square error of the logarithm was 26% (32% among films), against 53% for one constant. By a split made afterwards, the 71 that are based on transition metals give 21% against 28%, with 83% of clearly different pairs in the right order, where our bar is 85%. All ten that measure over 300 µΩ cm came out at 0.4 to 0.7 of that. Only one of the 93 held nitrogen, and none was a boride or phosphide of an early transition metal.", "cautions": ["Some of these results are doubtful; see the notes after them."], "at_300_k_microohm_cm": 179.0, "at_other_broadenings_microohm_cm": {"0.05 eV": 185.0, "0.2 eV": 171.0, "0.4 eV": 163.0}, "notes_on_the_results": {"cautions": ["In this cell, the program found no broadening at which the conductivity is level at 300 K.", "Among the checked alloys that were calculated at 100 to 200 µΩ cm, one constant did as well as this method (22%), so a small difference from another such alloy may not be real."]}}, "density_of_states": {"method": "Our sums over the same levels, in r²SCAN without spin, by our plane-wave PAW DFT code, each broadened by exp(−x²/s²) with s = 0.15 eV, and counting both spins.", "known_error": "It wasn't checked against measurements. A measured Sommerfeld coefficient is larger than the bare one, by the electrons' coupling to vibrations and spins.", "at_the_fermi_level_per_ev_and_atom": 0.86}, "run_times": ["r²SCAN ground state and Kubo–Greenwood sums in our DFT code (97 atoms): 384 s on 16 vCPUs (AMD EPYC)."]}